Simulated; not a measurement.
{"film": "IrSi", "face": "IrSi(011)", "precursor": "IrCl(CO)3", "co_reactants": ["SiH3CH3"], "about": "A calculated cycle of thermal atomic layer deposition (ALD), in growth on one face of the film itself, so it says nothing of nucleation on another material. Its values are calculated, and use a measurement only where they say so. The precursor and the process may never have been tried, and volatility wasn't calculated. * marks an adsorbed species, (g) a gas and (s) a solid. Formulas show which atoms are joined, and no multiple bonds.", "caveat": "In rev-vdW-DF2's tests of this slab with Cl, CO and an adatom, a finer k-mesh than the energies' moved an energy of adsorption by up to 0.03 eV (1.6%), and more held layers by 0.07 eV (4.1%), where the percentages are of those energies' mean size.", "series": ["Thermal ALD on IrSi(011) with SiH3CH3, in which the metal's precursor changes", "Thermal ALD on IrSi(011) from IrCl(CO)3, in which the co-reactant changes", "Thermal ALD from IrCl(CO)3 and SiH3CH3, in which the film or its face changes"], "conditions": "IrCl(CO)3 at 10 Pa for 2 s, then SiH3CH3 at 100 Pa for 10 s, each followed by 5 s in vacuum.", "method": {"slab": "The slab was cut from the crystal at rev-vdW-DF2's lattice (a = 5.556, b = 3.295, c = 6.265 Å), and is 7.4 Å thick, with its lowest 50% of atoms held and Si outermost. In rev-vdW-DF2 it had the lowest surface energy, by only 1 to 3%, of 38 endings of 9 low-index faces that aren't polar, each in its smallest cell, at chemical potentials midway between those of the film's equilibria with its two neighbouring solids.", "dft": "Plane-wave PAW DFT in our DFT code. Each adsorbed fragment and each step was calculated alone on a slab about 11 to 14 Å wide. Learned potentials proposed poses and paths, and rev-vdW-DF2 gave the structures and the adsorbates' harmonic vibrations. r²SCAN+rVV10, optB88-vdW and RPBE are single points on those. optB88-vdW is close kin to rev-vdW-DF2, so their agreement shows little. RPBE has no dispersion, and can leave a molecule unbound on those structures, which acts as a false barrier to its landing, so its kinetics means little for bulky precursors.", "network": "The steps were listed by rule: the loss of each ligand, the scissions of small fragments, chosen transfers of H and of ligands, and the ways to volatile products. A step outside that list may be faster. A metal complex or silane that any of our cycles doses is taken only in the pose in which it lands, even where a step makes it on the face. Some have a form that is lower by 0.2 to about 2 eV, so such a step can be far too slow. No step here joins C* to C2*, which can matter. ", "rates": "Harmonic transition-state theory, on the adsorbates' own modes less a saddle's lowest, with those under 50 cm⁻¹ raised to that, and ideal gases with their full entropy. There's no tunnelling, and equivalent paths count once. Diffusion and a molecule's landing in its adsorbed state are assumed to have no barrier. An atom joins or leaves a solid, with no barrier, as a bare adatom. On a flat face a lone one usually lies well above the solid, so the last ligand may leave more easily at a real step or island. A metal atom can also do so with one of the face's O, as at a kink, and in a further run with one halogen. Either can give etching, which may or may not be real. Where DFT's layers of a compound film's own elements, or of Al or Zn, gather into islands, atoms also pass straight between those and the solids, which can speed etching as well as growth, though a step's values are a lone adatom's. Other atoms first have to leave theirs.", "simulation": "Our own mean-field rate equations, with 15 sites a nm² and nothing fitted to measurements, ran from the clean face for up to 100 cycles. Residues can go on building up for thousands, so even a growth that isn't marked as still changing may later fall, or stop. By-products never return, one with a metal, Si or B but no C or H leaves no faster than its vapour pressure in that functional allows (where it isn't also a reactant, and the calculated solids and 100 Pa of O2 can make it up; RPBE's is often many powers of ten above the others', and can give false etching), and the face keeps its structure. In a cycle, residues stay on top and block the face, and a solid that their chemical potentials favour is only noted. The precursor was also run by itself, on the steps that all its cycles on this face share, and once more with its metal's carbides, nitrides, oxides and phosphides free to grow and one atomic layer of the film within reach. Any carbon of its own can also become graphite, with no barrier, in a third such run, and in no other. In those three its own O, and its N except on a nitride, are crowded as its other fragments are. No other solid has a surface of its own, so the model can miss the growth of an oxide that ends a real window. The cycles ended sooner only where they repeated exactly, or were very slow to integrate. Any others are marked as still changing if their deposit varied by over 5% plus 0.005 atoms a nm² in the last 30, unless they swing. A swing's mean can depend on the time steps. The metal and each calculated compound of the film's two elements can grow, with no barrier to nucleation or to mixing, though a bare metal atom reaches a compound only through its pure solid, and one atomic layer of the earlier film can react in each cycle, or in the whole of a reactant's run by itself. Many windows rest on that depth. Si or B that nothing takes up stays adsorbed, so its dose limits itself by assumption. Bare foreign adatoms that are under 1e-20 a site name no solid, unless the face also holds islands of them, or bare carbon chains. A gas whose solids weren't calculated is assumed to have another halide's vapour pressure: IrCl3 takes IrI3's. In rev-vdW-DF2 at 300 °C, 37 pairs of one metal's like chlorides, bromides and iodides, of which at least one was under 100 Pa, differed by a mean 0.8 powers of ten (6% of the free energy of vaporisation), and Mo's and Rh's fluorides by up to 4.", "crowding": "A fragment's binding weakens as in DFT's layers of it, or of one with the same two or more atoms other than H, and steeply beyond the densest, which a small cell can make too sharp for a large ligand. Any other, and NH3, is raised by the layer's spreading pressure times its van der Waals footprint, and if it's volatile by at most its binding. Any attraction in DFT's layers is left out, unless single atoms gather into islands. A gas with a calculated vapour pressure counts as volatile above 1e-4 Pa, a sharp switch that can itself start or stop the growth. Only this cycle's own layers lend their curves, so another cycle on this face may crowd the same fragment differently. A molecule that may lie on top of the layer takes almost no room, so one that evaporates slowly can pile up past a layer. A metal complex's saddle is raised as its reactants are, and any other by the mean of its two sides. There are no hydrogen bonds between unlike species, so NH3 and H2O are hindered too much. In 5678 of our rev-vdW-DF2 calculations of a fragment or a saddle in a layer of another, made after this rule was chosen, the mean rise was 0.52 eV, and 0.80 eV by this rule, whose mean error was 0.50 eV (77% of the rises' mean size). 40% of those layers were of O, CO, Cl or F, and 75% on pure metals. A full layer can jam, since a step's products need their whole size in it, which can give a false lack of growth. Growth can be very sensitive to those sizes: making one residue 7% smaller cut one cycle's a hundredfold, and giving fragments that differ only in H their own sizes, in place of one, moved some onsets by over 200 K, in several functionals alike. The model also assumes that H crowds only H, that bare metal atoms crowd only each other, that a co-reactant's own O, N, halogen, Si, B, Al or Zn species crowd only each other (but for O beside a halide or oxide precursor), and that all the rest crowd each other. In DFT's layers those groups do crowd each other. The assumption stands in for a real layer's defects and for reactions on top of it, so the groups' amounts can add up to more than a real face holds. One further run has a single group."}, "checks_against_measurements": ["This model missed our pass mark against published processes (70% of each outcome right, and temperatures within 50 K, better than guessing their median and 75% in order). So did an earlier version, whose cases guided its changes. It ran at its own doses, on flat faces, and is fitted to no case, but wasn't built blind to any. Growth counted, self-limited or not, at any temperature that the paper tried, unless one foreign solid stayed favoured. The figures are rev-vdW-DF2's. Its new cases are too few for a pass. Of 6 processes that grew the metal, it grew it in 3, but all of those are just old cases with one more dose. In 6 that grew an oxide or a nitride, it grew no metal, but nothing else either. For 7 precursors, its temperatures of decomposition were a mean 219 K from the published ones (42% of the absolute temperature; +162 K with its sign), or 120 K (23%; +40 K) if their carbon can become graphite, against 85 K for guessing their median. Many of the published ones are only upper bounds, and one is disputed. On the old cases, which are no test of the changes, it grew the metal in 19 of the 24 that did (RPBE in 4, and rev-vdW-DF2 in 2 if every adsorbate crowds every other), and wrongly in 3 of the 11 that didn't. It was off by 78 K (16%; +58 K) in 18 lowest reported temperatures of growth, against 47 K for guessing, and by 267 K (50%; +255 K) in 8 of decomposition, or 126 K (24%; +37 K) with graphite, against 86 K. Temperatures outside 50 to 650 °C count as those ends, and without graphite 9 of the 15 precursors didn't decompose below 650 °C. Most of the processes that grew the metal burn the ligands of Ru, Rh or Ir, and none confirms the model's growth from a chloride, or of a silicide or an aluminide.", "Against the tabulated enthalpies of 26 whole reactions of 12 precursors (halides, carbonyls and RuO₄), for each molecule of precursor, the mean absolute error was 1.57 eV (47% of the mean size) in rev-vdW-DF2, 1.59 (47%) in r²SCAN+rVV10, 1.94 (57%) in optB88-vdW and 1.76 (52%) in RPBE. Every one was too far uphill in every method, so the methods' spread doesn't show this error. VASP repeated three of them in all but RPBE, and was a further 0.05 to 0.36 eV uphill (2% to 13% of the error). In rev-vdW-DF2, 93 differences between them of over 0.3 eV (5.1 on average) were 15% off, and 95% had the right sign. So rev-vdW-DF2 missed our pass mark (0.5 eV and 15%). For 3 that burn two precursors' ligands, the mean absolute error was 5.53 eV (8.9% of the mean size) in rev-vdW-DF2, 4.46 (7.1%) in r²SCAN+rVV10, 5.67 (9.1%) in optB88-vdW and 4.88 (7.8%) in RPBE. So rev-vdW-DF2 missed our pass mark (the same).", "Against 15 barriers of small molecules on Ru, Rh, Ir and NiAl, derived from measurements (three are those of functionals that match molecular beams, one of them RPBE), the mean absolute error was 0.41 eV (46% of the mean size) in rev-vdW-DF2, 0.50 (55%) in r²SCAN+rVV10, 0.35 (39%) in optB88-vdW and 0.16 (18%) in RPBE. On average rev-vdW-DF2 put the 7 from the gas 0.56 eV (77%) too low, the 5 splittings on the surface 0.29 eV (31%) too low and the 3 recombinations 0.28 eV (22%) too high. In rev-vdW-DF2, 29 differences between them of over 0.2 eV (0.87 on average) were 58% off, and 86% had the right sign. So rev-vdW-DF2 missed our pass mark (0.2 eV and 25%, with differences under 50% off and 85% right in sign). RPBE met it. Trends between faces are barely tested. No measured case had a halogen, a precursor or a large ligand, or was on Mo or a silicide.", "Against 9 binding energies of H, O and small molecules on Ru, Rh and Ir, derived from measurements, the mean absolute error was 0.33 eV (29% of the mean size) in rev-vdW-DF2, 0.49 (43%) in r²SCAN+rVV10, 0.33 (29%) in optB88-vdW and 0.29 (25%) in RPBE. In rev-vdW-DF2, all of them were too strong. RPBE's error is mostly that of NH₃ and two alkanes, which it binds too weakly or not at all. In rev-vdW-DF2, 7 differences between them of over 0.2 eV (0.61 on average) were 25% off, and 100% had the right sign. So rev-vdW-DF2 missed our pass mark (0.2 eV and 25%, with differences under 50% off and 85% right in sign). Trends between faces are barely tested. No measured case had a halogen, a precursor or a large ligand, or was on Mo or a compound."], "this_network": {"fragments": 67, "steps": {"with a saddle": 94, "with no saddle on their lowest proposed path": 8, "with an estimated top": 5, "dropped, since a fragment of theirs falls apart by itself": 1}, "layers": 16}, "how_steps_are_given": "Each functional's list is the reaction energy and the barrier (electronic, in eV), and log10 of the rate constant per second at 200, 300 and 400 °C. All are for the bare face, and count from reactants that lie apart, so crowding changes them. A rate is the constant times each reactant's coverage, and a landing's is for one site at its dose's pressure. The bonds and the prefactor are rev-vdW-DF2's, and the prefactor goes with the electronic barrier at 300 °C. The lists of fastest steps rank only scissions, chosen transfers and desorption, and not additions or most other reverse steps, which may be faster.", "cycle": {"simulation": "rev-vdW-DF2's at 250 °C", "outcome": "self-limited growth, off the film's composition, with solid C favoured", "its last cycle's balance for each Ir atom, to two figures, without traces but with side reactions, which an endless supply of gas can make huge": "IrCl(CO)3(g) + 2 SiH3CH3(g) → 0.05 Ir3Si4(s) + 0.23 Ir3Si5(s) + 0.038 Ir4Si5(s) + 0.39 SiCl2(g) + 0.7 C2H4(g) + 3 CO(g) + 3.5 H2(g) + 0.31 CH3(g) + 0.2 CH4(g) + 0.11 HCl(g)", "doubt": "For its gases to leave at 250 °C, the model's crowding has to weaken their binding: SiCl2's by at least 1.1 eV. On a real face they may stay, or react in another way.", "route": "One closed route along that cycle's net flows, for one unit of Ir3Si5. Others run beside it, so its net reaction needn't be the balance.", "net": {"reaction": "3 IrCl(CO)3(g) + 13/2 SiH3CH3(g) → Ir3Si5(s) + 3/2 SiCl2(g) + 9 CO(g) + 39/4 H2(g) + 13/2 CH3(g)", "electronic energy, and free energy at 200, 300 and 400 °C with each gas at 1 bar, in eV": {"rev-vdW-DF2": [14.09, 2.1, -0.07, -2.24], "r²SCAN+rVV10": [13.6, 1.62, -0.55, -2.73], "optB88-vdW": [14.48, 2.49, 0.32, -1.86], "RPBE": [14.47, 2.48, 0.31, -1.86]}, "agreement": "The functionals disagree on the sign at 300 °C, where they differ by up to 0.87 eV, or 278% of its mean size.", "by_other_methods": {"about": "Enthalpy at 298 K, partly from measurement. The gases and the solid's free atoms are in each method, in Gaussians, with rev-vdW-DF2's vibrations. The atoms condense by their elements' measured enthalpies of sublimation (CRC Handbook, 2000), and a compound forms from its elements in rev-vdW-DF2. It has no spin–orbit coupling, whose lowering of a heavy atom would put deposition further downhill. No rate or simulation uses it. Against the tabulated enthalpies of 12 reductions of gaseous halides and oxides by H₂, the mean absolute error was 0.46 eV (20% of the mean size) in ωB97M-V, 0.55 (23%) in ωB97M(2) and 0.35 (15%) in CCSD(T). So ωB97M-V missed our pass mark (0.5 eV and 15%). On the 26 reactions by which the slabs' methods were checked, the mean absolute error was 0.72 eV (21% of the mean size) in ωB97M-V, 0.85 (25%) in ωB97M(2) and 0.32 (9.4%) in CCSD(T). On the 3 that burn ligands, the mean absolute error was 1.68 eV (2.7% of the mean size) in ωB97M-V, 1.68 (2.7%) in ωB97M(2) and 0.32 (2.1%) in CCSD(T) (on the 1 that gave a value). No scored case had Rh or Ir.", "enthalpy_at_25_°C_eV": {"CCSD(T)": 11.13, "ωB97M-V": 11.29, "ωB97M(2)": 13.55}}}, "doses": [{"dose": "IrCl(CO)3", "sum": "3 IrCl(CO)3(g) + 3/2 SiCH3* + 5 CH3* → 3 Ir(CO)* + 3/2 SiCl2(g) + 6 CO(g) + 13/2 CH3(g)", "steps": [{"step": "IrCl(CO)3(g) → IrCl(CO)3*", "times": "3", "rev-vdW-DF2": [-2.97, 0.0, 3.7, 3.6, 3.6], "r²SCAN+rVV10": [-3.44, 0.0, 3.7, 3.6, 3.6], "optB88-vdW": [-2.88, 0.0, 3.7, 3.6, 3.6], "RPBE": [-1.57, 0.0, 3.7, 3.6, 3.6]}, {"step": "IrCl(CO)3* → Ir(CO)3* + Cl*, with no saddle by assumption", "times": "3", "note": "Many starts of IrCl(CO)3* fell apart as they relaxed on the learned potential PET-MAD, so the simulation lets it split and rejoin with no saddle, beside any path that has one. DFT didn't test that.", "reaction_energy_eV": {"rev-vdW-DF2": -0.9, "r²SCAN+rVV10": -1.04, "optB88-vdW": -0.7, "RPBE": -0.76}}, {"step": "Ir(CO)3* → Ir(CO)2* + CO*", "times": "3", "rev-vdW-DF2": [-0.39, 7.8, 8.7, 9.3], "r²SCAN+rVV10": [-0.32, 0.66, 6.1, 7.3, 8.2], "optB88-vdW": [0.45, 8.4, 9.2, 9.7], "RPBE": [-0.53, 0.5, 7.8, 8.7, 9.4], "bonds_at_the_saddle": "Ir–C 2.35 Å", "log10_prefactor": 13.1}, {"step": "Ir(CO)2* → Ir(CO)* + CO*", "times": "3", "rev-vdW-DF2": [1.22, -0.7, 1.5, 3.1], "r²SCAN+rVV10": [0.63, 1.43, -2.9, -0.3, 1.6], "optB88-vdW": [0.49, 1.14, 0.1, 2.2, 3.7], "RPBE": [0.55, 1.2, -0.5, 1.7, 3.2], "bonds_at_the_saddle": "Ir–C 3.02 Å", "log10_prefactor": 12.3}, {"step": "SiCH3* + Cl* → SiClCH3*", "times": "3/2", "rev-vdW-DF2": [-0.02, 0.28, 9.6, 10.1, 10.4], "r²SCAN+rVV10": [0.02, 0.3, 9.4, 9.9, 10.3], "optB88-vdW": [-0.05, 0.27, 9.7, 10.2, 10.5], "RPBE": [0.2, 0.43, 7.9, 8.7, 9.3], "bonds_at_the_saddle": "Si–Cl 3.44 Å", "log10_prefactor": 12.5}, {"step": "SiClCH3* → SiCl* + CH3*", "times": "3/2", "rev-vdW-DF2": [0.14, 0.97, 3.0, 4.8, 6.0], "r²SCAN+rVV10": [0.14, 0.97, 3.0, 4.7, 5.9], "optB88-vdW": [0.16, 1.01, 2.6, 4.4, 5.7], "RPBE": [-0.07, 0.95, 3.2, 4.9, 6.1], "bonds_at_the_saddle": "C–Si 2.21 Å", "log10_prefactor": 13.2}, {"step": "SiCl* + Cl* → SiCl2*", "times": "3/2", "rev-vdW-DF2": [0.03, 0.39, 8.5, 9.2, 9.7], "r²SCAN+rVV10": [0.03, 0.42, 8.1, 8.9, 9.5], "optB88-vdW": [-0.01, 0.36, 8.7, 9.4, 9.9], "RPBE": [0.24, 0.52, 7.1, 8.0, 8.7], "bonds_at_the_saddle": "Si–Cl 3.60 Å", "log10_prefactor": 12.6}, {"step": "SiCl2* → SiCl2(g)", "times": "3/2", "rev-vdW-DF2": [3.03, 3.03, -14.1, -8.7, -5.0], "r²SCAN+rVV10": [3.56, 3.56, -19.7, -13.4, -8.9], "optB88-vdW": [2.96, 2.96, -13.4, -8.2, -4.5], "RPBE": [2.25, 2.25, -5.9, -1.9, 0.9], "log10_prefactor": 17.9}, {"step": "CO* → CO(g)", "times": "6", "rev-vdW-DF2": [1.51, 1.51, 0.9, 3.5, 5.4], "r²SCAN+rVV10": [1.62, 1.62, -0.3, 2.5, 4.5], "optB88-vdW": [1.44, 1.44, 1.6, 4.1, 5.9], "RPBE": [1.07, 1.07, 5.5, 7.3, 8.6], "log10_prefactor": 16.8}, {"step": "CH3* → CH3(g)", "times": "13/2", "rev-vdW-DF2": [2.7, 2.7, -11.3, -6.6, -3.3], "r²SCAN+rVV10": [2.71, 2.71, -11.4, -6.7, -3.3], "optB88-vdW": [2.66, 2.66, -10.8, -6.2, -2.9], "RPBE": [2.3, 2.3, -7.1, -3.1, -0.3], "log10_prefactor": 17.2}]}, {"dose": "SiH3CH3", "sum": "3 Ir(CO)* + 13/2 SiH3CH3(g) → Ir3Si5(s) + 3/2 SiCH3* + 3 CO(g) + 39/4 H2(g) + 5 CH3*", "steps": [{"step": "SiH3CH3(g) → SiH3CH3*", "times": "13/2", "rev-vdW-DF2": [-0.39, 0.0, 5.1, 5.0, 5.0], "r²SCAN+rVV10": [-0.49, 0.0, 5.1, 5.0, 5.0], "optB88-vdW": [-0.41, 0.0, 5.1, 5.0, 5.0], "RPBE": [0.14, 0.14, 0.9, 1.4, 1.8]}, {"step": "SiH3CH3* → SiH2CH3* + H*", "times": "13/2", "rev-vdW-DF2": [-1.56, 0.04, 12.0, 12.0, 12.1], "r²SCAN+rVV10": [-1.88, 0.07, 11.7, 11.8, 11.9], "optB88-vdW": [-1.32, 0.04, 12.0, 12.1, 12.1], "RPBE": [-1.27, 0.1, 11.3, 11.5, 11.6], "bonds_at_the_saddle": "Si–H 1.52 Å", "log10_prefactor": 12.4}, {"step": "SiH2CH3* → SiHCH3* + H*", "times": "13/2", "note": "Its lowest proposed path had no saddle. Any further barrier is the height of a pose on that path over the lowest one.", "rev-vdW-DF2": [-0.27, 0.28, 10.3, 10.9, 11.3], "r²SCAN+rVV10": [-0.36, 0.3, 10.1, 10.7, 11.2], "optB88-vdW": [-0.23, 0.25, 10.7, 11.2, 11.6], "RPBE": [-0.21, 0.27, 10.5, 11.1, 11.5], "log10_prefactor": 13.4}, {"step": "SiHCH3* → SiCH3* + H*", "times": "13/2", "rev-vdW-DF2": [0.0, 0.45, 8.2, 8.9, 9.5], "r²SCAN+rVV10": [-0.06, 0.53, 7.3, 8.2, 8.9], "optB88-vdW": [0.1, 0.52, 7.4, 8.3, 9.0], "RPBE": [-0.11, 0.38, 8.9, 9.5, 10.0], "bonds_at_the_saddle": "Si–H 1.73 Å", "log10_prefactor": 12.9}, {"step": "2 H* → H2*", "times": "39/4", "rev-vdW-DF2": [0.66, 1.09, 2.3, 4.3, 5.7], "r²SCAN+rVV10": [0.99, 1.39, -0.9, 1.6, 3.5], "optB88-vdW": [0.93, 3.9, 5.7, 6.9], "RPBE": [0.48, 1.01, 3.1, 5.0, 6.3], "bonds_at_the_saddle": "H–H 0.79 Å", "log10_prefactor": 13.9}, {"step": "H2* → H2(g)", "times": "39/4", "rev-vdW-DF2": [0.06, 0.06, 11.8, 11.7, 11.6], "r²SCAN+rVV10": [0.07, 0.07, 11.6, 11.6, 11.5], "optB88-vdW": [0.07, 0.07, 11.7, 11.6, 11.6], "RPBE": [-0.02, 0.0, 12.6, 12.4, 12.2], "log10_prefactor": 12.2}, {"step": "IrCl(CO)* → IrCl* + CO*", "times": "3", "rev-vdW-DF2": [0.6, 1.1, 1.0, 3.1, 4.5], "r²SCAN+rVV10": [0.7, 1.13, 0.8, 2.9, 4.3], "optB88-vdW": [0.57, 1.07, 1.4, 3.3, 4.7], "RPBE": [0.64, 0.84, 3.8, 5.4, 6.5], "bonds_at_the_saddle": "Ir–C 2.62 Å", "log10_prefactor": 12.8}, {"step": "IrCl* → Ir* + Cl*", "times": "3", "rev-vdW-DF2": [0.05, 0.32, 8.8, 9.4, 9.8], "r²SCAN+rVV10": [0.04, 0.36, 8.3, 9.0, 9.5], "optB88-vdW": [0.03, 0.34, 8.6, 9.3, 9.7], "RPBE": [-0.02, 0.36, 8.4, 9.1, 9.5], "bonds_at_the_saddle": "Ir–Cl 2.75 Å", "log10_prefactor": 12.2}, {"step": "CO* → CO(g)", "times": "3", "values": "as above"}, {"step": "Ir* → Ir(s)", "times": "3", "reaction_energy_eV": {"rev-vdW-DF2": -1.2, "r²SCAN+rVV10": -1.33, "optB88-vdW": -1.1, "RPBE": -1.08}}, {"step": "Ir(CO)* + Cl* → IrCl(CO)*", "times": "3", "rev-vdW-DF2": [0.33, 0.75, 4.6, 6.0, 7.0], "r²SCAN+rVV10": [0.38, 0.89, 3.1, 4.8, 5.9], "optB88-vdW": [0.34, 0.73, 4.8, 6.2, 7.1], "RPBE": [0.49, 0.87, 3.3, 4.9, 6.1], "bonds_at_the_saddle": "Ir–Cl 2.67 Å", "log10_prefactor": 12.6}, {"step": "SiCH3* + Cl* → SiClCH3*", "times": "5", "values": "as above"}, {"step": "SiClCH3* → SiCl* + CH3*", "times": "5", "values": "as above"}, {"step": "SiCl* → Cl* + Si*", "times": "5", "rev-vdW-DF2": [-0.21, 0.41, 8.2, 9.0, 9.5], "r²SCAN+rVV10": [-0.24, 0.5, 7.3, 8.2, 8.8], "optB88-vdW": [-0.2, 0.36, 8.8, 9.5, 9.9], "RPBE": [-0.13, 0.58, 6.4, 7.5, 8.2], "bonds_at_the_saddle": "Si–Cl 2.14 Å", "log10_prefactor": 12.6}, {"step": "3/5 Ir(s) + Si* → 1/5 Ir3Si5(s)", "times": "5", "reaction_energy_eV": {"rev-vdW-DF2": -0.43, "r²SCAN+rVV10": -0.56, "optB88-vdW": -0.44, "RPBE": -0.45}}]}]}, "competing_reactions": {"fastest_steps_of_each_reactant_and_ligand": {"IrCl(CO)3*": [{"step": "IrCl(CO)3* → Ir(CO)3* + Cl*, with no saddle by assumption", "values": "as above"}, {"step": "IrCl(CO)3* → IrCl(CO)2* + CO*", "rev-vdW-DF2": [0.05, 12.1, 12.2, 12.3], "r²SCAN+rVV10": [-0.6, 0.02, 12.4, 12.5, 12.5], "optB88-vdW": [-0.44, 0.06, 12.0, 12.2, 12.2], "RPBE": [-0.65, 0.01, 12.5, 12.6, 12.6], "bonds_at_the_saddle": "Ir–C 2.55 Å", "log10_prefactor": 12.7}, {"step": "IrCl(CO)3* → Ir(CO)3* + Cl*", "rev-vdW-DF2": [-0.9, 0.3, 8.2, 8.8, 9.1], "r²SCAN+rVV10": [-1.04, 0.27, 8.6, 9.1, 9.4], "optB88-vdW": [-0.7, 0.44, 6.7, 7.5, 8.0], "RPBE": [-0.76, 0.55, 5.6, 6.6, 7.3], "bonds_at_the_saddle": "Ir–Cl 2.86 Å", "log10_prefactor": 11.4}, {"step": "IrCl(CO)3* → IrCl(CO)3(g)", "rev-vdW-DF2": [2.97, 2.97, -12.9, -7.5, -3.8], "r²SCAN+rVV10": [3.44, 3.44, -17.9, -11.7, -7.4], "optB88-vdW": [2.88, 2.88, -12.0, -6.8, -3.2], "RPBE": [1.57, 1.57, 1.9, 4.7, 6.6], "log10_prefactor": 18.5}], "SiH3CH3*": [{"step": "SiH3CH3* → SiH3CH3(g)", "rev-vdW-DF2": [0.39, 0.39, 11.5, 12.1, 12.4], "r²SCAN+rVV10": [0.49, 0.49, 10.4, 11.2, 11.7], "optB88-vdW": [0.41, 0.41, 11.3, 11.9, 12.3], "RPBE": [-0.14, 0.0, 13.0, 13.1, 13.1], "log10_prefactor": 15.5}, {"step": "SiH3CH3* → SiH2CH3* + H*", "values": "as above"}, {"step": "SiH3CH3* → SiH3* + CH3*", "note": "In DFT further bonds parted beyond its top.", "rev-vdW-DF2": [-1.53, 1.51, -3.6, -0.8, 1.1], "r²SCAN+rVV10": [-1.81, 1.5, -3.5, -0.7, 1.2], "optB88-vdW": [-1.36, 1.61, -4.6, -1.7, 0.4], "RPBE": [-1.3, 1.75, -6.1, -2.9, -0.7], "bonds_at_the_saddle": "C–Si 2.38 Å", "log10_prefactor": 12.5}], "CO*": [{"step": "CO* → CO(g)", "values": "as above"}, {"step": "CO* → C* + O*", "rev-vdW-DF2": [1.82, 2.46, -13.0, -8.5, -5.4], "r²SCAN+rVV10": [1.65, 2.65, -15.1, -10.2, -6.8], "optB88-vdW": [1.86, 2.35, -11.9, -7.6, -4.6], "RPBE": [1.94, 2.48, -13.2, -8.7, -5.5], "bonds_at_the_saddle": "C–O 2.24 Å", "log10_prefactor": 13.1}]}, "the_precursor_alone": {"about": "One dose and purge of the precursor on the clean face at 400 °C, in rev-vdW-DF2's simulation.", "gases_given_off_less_taken_up_per_nm2": {"CO(g)": 110, "IrCl(CO)3(g)": -35, "SiCl2(g)": 2.8, "Cl2(g)": 2.4, "SiCl4(g)": 1.6}, "left_on_each_nm2": {"Cl*": 9.1, "SiCl3*": 3.0}, "doubt": "For its gases to leave at 400 °C, the model's crowding has to weaken their binding: Cl2's by at least 2.2 eV. On a real face they may stay, or react in another way.", "one_of_its_routes": "IrCl(CO)3(g) → Ir(s) + 3 CO(g) + Cl*", "steps": [{"step": "IrCl(CO)3(g) → IrCl(CO)3*", "values": "as above"}, {"step": "IrCl(CO)3* → IrCl(CO)2* + CO*", "values": "as above"}, {"step": "IrCl(CO)2* → IrCl(CO)* + CO*", "rev-vdW-DF2": [0.07, 0.61, 5.7, 6.8, 7.6], "r²SCAN+rVV10": [0.25, 0.71, 4.7, 5.9, 6.9], "optB88-vdW": [0.07, 0.59, 5.9, 6.9, 7.7], "RPBE": [0.4, 0.77, 4.0, 5.4, 6.4], "bonds_at_the_saddle": "Ir–C 2.88 Å", "log10_prefactor": 12.1}, {"step": "IrCl(CO)* → IrCl* + CO*", "values": "as above"}, {"step": "IrCl* → Ir* + Cl*", "values": "as above"}, {"step": "CO* → CO(g)", "times": "3", "values": "as above"}, {"step": "Ir* → Ir(s)", "values": "as above"}]}, "by_thermodynamics": {"about": "Each reactant's most favourable overall reaction by itself or with the film, whatever its rate, among the calculated solids and this network's gases, by rev-vdW-DF2's free energy at 300 °C.", "IrCl(CO)3": {"reaction": "25/8 IrSi(s) + IrCl(CO)3(g) → 11/8 Ir3Si(s) + 3/2 SiO2(s) + 3 C(s) + 1/4 SiCl4(g)", "electronic energy, and free energy at 200, 300 and 400 °C with each gas at 1 bar, in eV": {"rev-vdW-DF2": [-7.73, -6.29, -6.01, -5.73], "r²SCAN+rVV10": [-8.45, -7.01, -6.74, -6.45], "optB88-vdW": [-7.94, -6.5, -6.23, -5.94], "RPBE": [-5.47, -4.04, -3.76, -3.48]}, "agreement": "The functionals agree on the sign at 300 °C, where they differ by up to 2.98 eV, or 52% of its mean size."}, "SiH3CH3": {"reaction": "SiH3CH3(g) → SiC(s) + 3 H2(g)", "electronic energy, and free energy at 200, 300 and 400 °C with each gas at 1 bar, in eV": {"rev-vdW-DF2": [-0.01, -1.2, -1.38, -1.57], "r²SCAN+rVV10": [0.08, -1.11, -1.29, -1.48], "optB88-vdW": [0.03, -1.17, -1.35, -1.53], "RPBE": [0.6, -0.59, -0.77, -0.96]}, "agreement": "The functionals agree on the sign at 300 °C, where they differ by up to 0.61 eV, or 51% of its mean size."}}, "decomposition_in_the_gas": {"method": "Single points in Gaussian bases in our DFT code, on PBE0-D3(BJ) structures, for the single steps that a search with the learned potential OrbMol-v2 found likeliest. Saddles have transition-state theory's rates, and bonds that break without one a ceiling, from rejoining at every collision. The rates are for 10 Pa of the vapour in 100 Pa of N2, and are forward ones alone, so less is lost where the products rejoin. Surfaces, chains and routes of several steps aren't counted, and can be far faster. Against 5 measured rates of silanes' and aluminium alkyls' eliminations at high pressure, the rates were off by a mean factor of 18.1 in ωB97M-V, 19.8 in PBE0-D3(BJ) and 86.0 in r²SCAN-D4. As free-energy barriers, in ωB97M-V, 8 differences between them of over 0.2 eV (0.68 on average) were 29% off, and 100% had the right sign. So ωB97M-V missed our pass mark (tenfold, with differences under 50% off and 85% right in sign). No transition metal's rate was checked, nor the slowing at low pressure. These rates aren't in the simulation.", "IrCl(CO)3": {"fastest_at_400_°C": "IrCl(CO)3 → IrCl(CO)2 + CO", "log10 of a ceiling on the calculated channels' forward rate per second at 200, 300 and 400 °C": {"ωB97M-V": [0.7, 2.7, 3.9], "PBE0-D3(BJ)": [-0.1, 2.1, 3.5], "r²SCAN-D4": [0.0, 2.2, 3.6], "ωB97M(2)": [0.2, 2.4, 3.7], "CCSD(T)": [1.0, 2.9, 4.1]}}, "SiH3CH3": {"fastest_at_400_°C": "SiH3CH3 → SiHCH3 + H2", "doubts": ["This molecule is one of the check's. At 915 °C and high pressure, ωB97M-V's rate for single molecules is 1.8 times too slow."], "log10 of the calculated channels' forward rate per second at 200, 300 and 400 °C": {"ωB97M-V": [-14.1, -9.2, -5.7], "PBE0-D3(BJ)": [-12.9, -8.2, -4.9], "r²SCAN-D4": [-12.6, -7.9, -4.7], "ωB97M(2)": [-15.1, -10.0, -6.4], "CCSD(T)": [-14.6, -9.5, -6.0]}}}}, "simulated_growth": {"about": "Simulated every 25 °C. Growth is the metal's atoms a nm² in the last cycle, and counts from 0.15. It's unlimited, as in chemical vapour deposition, if it's over 30 or if a dose of the precursor by itself still deposits over a quarter as much after 200 to 1,900 s of it, on the shared steps, which lack any traps or routes that this cycle's add. That deposit may then still be changing, by tenfold or more. What one reactant deposits otherwise is named at about that share, and etching is a net loss of the metal. Such rates assume an endless supply of gas. Self-limited growth needn't be saturated, since the cycle may clear the residues that stop a reactant by itself. A window is where growth is self-limited, the metal's share of the deposit is within 9 at.% of the film's, the precursor doesn't go on depositing with its residues, and no foreign solid is named. One is named only if it's favoured at the end of every dose (in unlimited growth, of the precursor's), among the elements and the incomplete set of compounds, nearly all binary, that were calculated. The face also has to hold over one atom a nm² of each of its foreign elements, even if only in whole ligands, so a solid may be favoured within a window too. Of several, the one that gains most for each of its atoms is named, though another may be more stable. Where the cycles swing, and no solid passes that test in all of them, one that passes it in over half of them is named. Wherever growth passed those tests as self-limited, up to five cycles were also run with the precursor's dose 100 times as long, and likewise with that of any co-reactant with Al or Zn. The precursor's part of a deposit is its metal, and that co-reactant's is all the rest. Unless that part was then under 4.5 atoms a nm², or under 7.5 times the usual growth, whole runs followed with the dose 10 and 100 times as long, and one that swings gives its mean. A rise from one length to the next is steep if each usual dose's length adds over 0.15 atoms a nm², and over a quarter of the usual growth. Growth doesn't count as self-limited where that part passes 45 atoms a nm² (80 for the precursor on a metal, with a co-reactant of Si or B, or with one of Al or Zn where the precursor alone deposits under 0.15) with or after a steep rise, even if it then levels off. Where the hundredfold dose gave under 45, but over 13.5 and over 22.5 times the usual growth, a dose 1,000 times as long was run too, which counts only if its own rise is steep. All those runs start from the clean face, which a longer dose can poison sooner, so a rise can be missed. The amounts are given up to 400 °C, and not for the further runs. All four functionals put every checked deposition from a halide, a carbonyl or RuO4 too far uphill, by about half of its enthalpy's mean size, so a lack of growth, or etching, may be false even where they agree.", "doubt": "At 225 and 350 to 425 °C in RPBE the deposit's ratio of Si to Ir is over an eighth off 1, so some or all of it is another silicide or the metal, though it counts as IrSi. Any metal from the precursor by itself grows at this compound face's rates, though it would soon cover the face, so such growth may be false. The precursor's carbon has no sink in the model's main runs, so any that stays shuts the face, and limits the growth by assumption. A lack of deposition by the precursor alone, or a window's upper end, is therefore no sign that it's stable. In the other limit, if its carbon can also become graphite with no barrier, which may be too easy, the precursor alone first goes on depositing at 325 °C in rev-vdW-DF2. Only bare C atoms and chains become graphite, so any other fragments can jam the face, and delay that by over 100 K. Growth counts as self-limited at 325 °C in rev-vdW-DF2, but may not be saturated, since at up to 100 K less the deposit rises steeply with a longer dose. In rev-vdW-DF2 at 325 to 400 °C a dose converts or removes nearly all of the main solid in the one layer within reach, so with a deeper reach it might go on. Whether rev-vdW-DF2 has a window rests on which adsorbates are assumed to crowd each other.", "rev-vdW-DF2": {"outcomes": {"50 to 75 °C": "no growth of IrSi", "100 to 125 °C": "no growth of IrSi, with solid C favoured", "150 to 175 °C": "self-limited growth, off the film's composition, with solid C favoured", "200 to 225 °C": "self-limited growth, with solid C favoured", "250 °C": "self-limited growth, off the film's composition, with solid C favoured", "275 to 300 °C": "growth, off the film's composition, with solid C favoured; the deposit rises steeply with a longer dose of IrCl(CO)3, to several layers", "325 °C": "self-limited growth, off the film's composition; a dose converts or removes nearly all of the main solid within reach, so the amounts may depend on that assumed depth", "350 to 575 °C": "unlimited growth, off the film's composition; a dose converts or removes nearly all of the main solid within reach, so the amounts may depend on that assumed depth", "600 to 650 °C": "unlimited growth, off the film's composition"}, "°C": [100, 150, 200, 250, 300, 350, 400], "Ir in a cycle": [0, 1.4, 4.2, 4.9, 7.6, 54, 76], "Si in a cycle": [0, 0.19, 4.3, 7.6, 13, 91, 130], "Ir from the precursor alone, with no sink for its carbon": [0, 0, 0.023, 0.013, 0.064, 0.63, 5.1], "Ir from the precursor alone, if its residues can form solids, and its carbon graphite, with no barrier": [0, 0, 0.023, 0.013, 0.064, 0.63, 5.1], "atoms a nm² in a cycle with longer doses of IrCl(CO)3": {"250 °C": {"times as long": [1, 10, 100], "Ir": [4.9, 6.6, 41], "Si": [7.6, 9.7, 41]}, "275 °C": {"times as long": [1, 10, 100], "Ir": [5.5, 33, 61], "Si": [9.2, 44, 71]}, "300 °C": {"times as long": [1, 10, 100], "Ir": [7.6, 56, 72], "Si": [13, 89, 110]}}, "C left in broken ligands by its first dose": [0, 0, 0, 0, 0, 0, 0], "at_125_°C_where_the_cycles_give_no_growth": {"left_on_each_nm2": {"SiClCH3*": 3.8, "H*": 3.4, "Ir(CO)2*": 3.0, "Ir(CO)*": 1.1}, "most_limiting_step": "IrCl(CO)* → IrCl* + CO*, in the dose and purge of SiH3CH3. Its barrier on the bare face is 1.10 eV. Made ten times faster both ways, it raises the growth a few cycles later from 4.6e-05 to 0.00035, the most of 18 tried that pile up no residue. Over the last 20 of 200 more cycles the mean growth is 0.0005 with that haste, and 6.6e-05 without."}}, "r²SCAN+rVV10": {"outcomes": {"50 to 125 °C": "no growth of IrSi", "150 to 175 °C": "no growth of IrSi, with solid C favoured", "200 to 225 °C": "self-limited growth, off the film's composition, with solid C favoured", "250 °C": "self-limited growth, with solid C favoured; a dose converts or removes nearly all of the main solid within reach, so the amounts may depend on that assumed depth", "275 to 300 °C": "self-limited growth, off the film's composition, with solid C favoured", "325 °C": "growth, off the film's composition, with solid C favoured; the deposit rises steeply with a longer dose of IrCl(CO)3, to several layers", "350 °C": "growth, off the film's composition; the deposit rises steeply with a longer dose of IrCl(CO)3, to several layers", "375 °C": "growth, off the film's composition; a dose converts or removes nearly all of the main solid within reach, so the amounts may depend on that assumed depth; the deposit rises steeply with a longer dose of IrCl(CO)3, to several layers", "400 to 600 °C": "unlimited growth, off the film's composition; a dose converts or removes nearly all of the main solid within reach, so the amounts may depend on that assumed depth", "625 to 650 °C": "unlimited growth, off the film's composition"}, "°C": [100, 150, 200, 250, 300, 350, 400], "Ir in a cycle": [0, 0, 2.1, 4.2, 4.5, 7.1, 46], "Si in a cycle": [0, 0, 0.14, 5.0, 7.4, 12, 76], "Ir from the precursor alone, with no sink for its carbon": [0, 0, 0, 0.029, 0.017, 0.16, 1.3], "Ir from the precursor alone, if its residues can form solids, and its carbon graphite, with no barrier": [0, 0, 0, 0.029, 0.017, 0.16, 1.3], "atoms a nm² in a cycle with longer doses of IrCl(CO)3": {"300 °C": {"times as long": [1, 10, 100], "Ir": [4.5, 6.6, 34], "Si": [7.4, 11, 41]}, "325 °C": {"times as long": [1, 10, 100], "Ir": [5.2, 26, 64], "Si": [8.7, 43, 92]}, "350 °C": {"times as long": [1, 10, 100], "Ir": [7.1, 46, 92], "Si": [12, 77, 150]}, "375 °C": {"times as long": [1, 10, 100], "Ir": [18, 87, 140], "Si": [30, 140, 230]}}, "C left in broken ligands by its first dose": [0, 0, 0, 0, 0, 0, 0], "at_175_°C_where_the_cycles_give_no_growth": {"left_on_each_nm2": {"H*": 9.9, "SiClCH3*": 3.4, "Ir(CO)2*": 2.6, "Ir(CO)*": 1.6}, "most_limiting_step": "The face is still slowly filling with Cl, of which the doses remove less than they bring."}}, "optB88-vdW": {"outcomes": {"50 to 75 °C": "no growth of IrSi", "100 °C": "no growth of IrSi, with solid C favoured", "125 to 200 °C": "self-limited growth, off the film's composition, with solid C favoured", "225 °C": "self-limited growth, with solid C favoured", "250 °C": "self-limited growth, off the film's composition, with solid C favoured; a dose converts or removes nearly all of the main solid within reach, so the amounts may depend on that assumed depth", "275 °C": "growth, off the film's composition, with solid C favoured; a dose converts or removes nearly all of the main solid within reach, so the amounts may depend on that assumed depth; the deposit rises steeply with a longer dose of IrCl(CO)3, to several layers", "300 to 625 °C": "unlimited growth, off the film's composition; a dose converts or removes nearly all of the main solid within reach, so the amounts may depend on that assumed depth", "650 °C": "unlimited growth, off the film's composition"}, "°C": [100, 150, 200, 250, 300, 350, 400], "Ir in a cycle": [0, 3.2, 7.4, 5.3, 31, 66, 65], "Si in a cycle": [0, 0.17, 3.7, 7.7, 52, 110, 110], "Ir from the precursor alone, with no sink for its carbon": [0, 0, 0.0068, 0, 0.018, 0.17, 1.6], "Ir from the precursor alone, if its residues can form solids, and its carbon graphite, with no barrier": [0, 0, 0.0068, 0, 0.018, 0.17, 1.6], "atoms a nm² in a cycle with longer doses of IrCl(CO)3": {"275 °C": {"times as long": [1, 10, 100], "Ir": [5.9, 44, 49], "Si": [9.8, 55, 59]}}, "C left in broken ligands by its first dose": [0, 0, 0, 0, 0, 0, 0], "at_100_°C_where_the_cycles_give_no_growth": {"left_on_each_nm2": {"H*": 3.9, "SiClCH3*": 3.9, "Ir(CO)2*": 2.6, "Ir(CO)*": 1.3}, "most_limiting_step": "The face is still slowly filling with Cl, of which the doses remove less than they bring."}}, "RPBE": {"outcomes": {"50 to 100 °C": "no growth of IrSi", "125 °C": "no growth of IrSi, with solid C favoured", "150 to 175 °C": "self-limited growth, off the film's composition, with solid C favoured", "200 °C": "self-limited growth, with solid C favoured", "225 to 300 °C": "self-limited growth; a dose converts or removes nearly all of the main solid within reach, so the amounts may depend on that assumed depth", "325 to 425 °C": "unlimited growth; a dose converts or removes nearly all of the main solid within reach, so the amounts may depend on that assumed depth", "450 to 650 °C": "unlimited growth, off the film's composition; a dose converts or removes nearly all of the main solid within reach, so the amounts may depend on that assumed depth"}, "°C": [100, 150, 200, 250, 300, 350, 400], "Ir in a cycle": [0, 0.75, 2.1, 10, 25, 31, 33], "Si in a cycle": [0, 0.056, 1.8, 10, 26, 36, 45], "Ir from the precursor alone, with no sink for its carbon": [0, 0.025, 0.02, 0, 0.0052, 0.052, 0.28], "Ir from the precursor alone, if its residues can form solids, and its carbon graphite, with no barrier": [0, 0.025, 0.02, 0, 0.0052, 0.052, 0.28], "C left in broken ligands by its first dose": [0, 0, 0, 0, 0, 0, 0], "at_125_°C_where_the_cycles_give_no_growth": {"left_on_each_nm2": {"Ir(CO)*": 4.2, "SiClCH3*": 3.1, "H*": 2.5, "SiCl2*": 1.0}, "most_limiting_step": "IrCl(CO)* → IrCl* + CO*, in the dose and purge of SiH3CH3. Its barrier on the bare face is 0.84 eV. Made ten times faster both ways, it raises the growth a few cycles later from 0.0072 to 0.48, the most of 3 tried that pile up no residue. Over the last 20 of 200 more cycles the mean growth is 0.46 with that haste, and 0.00089 without."}}, "rev-vdW-DF2, if every adsorbate crowds every other": {"50 to 75 °C": "no growth of IrSi", "100 to 125 °C": "no growth of IrSi, with solid C favoured", "150 to 300 °C": "no growth of IrSi", "325 °C": "unlimited growth, off the film's composition", "350 to 375 °C": "self-limited growth; a dose converts or removes nearly all of the main solid within reach, so the amounts may depend on that assumed depth", "400 °C": "self-limited growth, off the film's composition; a dose converts or removes nearly all of the main solid within reach, so the amounts may depend on that assumed depth", "425 to 550 °C": "unlimited growth, off the film's composition; a dose converts or removes nearly all of the main solid within reach, so the amounts may depend on that assumed depth", "575 to 650 °C": "unlimited growth, off the film's composition"}, "rev-vdW-DF2, if a metal atom can join or leave the film with one halogen, as at a kink": {"50 to 75 °C": "no growth of IrSi", "100 to 125 °C": "no growth of IrSi, with solid C favoured", "150 to 175 °C": "self-limited growth, off the film's composition, with solid C favoured", "200 to 225 °C": "self-limited growth, with solid C favoured", "250 °C": "self-limited growth, off the film's composition, with solid C favoured", "275 to 300 °C": "growth, off the film's composition, with solid C favoured; the deposit rises steeply with a longer dose of IrCl(CO)3, to several layers", "325 °C": "self-limited growth, off the film's composition; a dose converts or removes nearly all of the main solid within reach, so the amounts may depend on that assumed depth", "350 to 575 °C": "unlimited growth, off the film's composition; a dose converts or removes nearly all of the main solid within reach, so the amounts may depend on that assumed depth", "600 to 650 °C": "unlimited growth, off the film's composition"}}, "one_simulated_cycle": {"about": "Cycle 19 of rev-vdW-DF2's simulation at 250 °C, on each nm². Only the largest amounts are given.", "doses": [{"dose": "IrCl(CO)3", "gases_given_off_less_taken_up": {"CO(g)": 10, "IrCl(CO)3(g)": -4.9, "SiCl2(g)": 1.8, "CH3(g)": 1.5, "H2(g)": 1.4, "C2H4(g)": 1.4, "SiCl3CH3(g)": 0.2}, "left_after_its_purge": {"SiCH3*": 3.1, "Ir(CO)2*": 1.8, "SiClCH3*": 1.1, "CH3*": 1.0, "Ir(CO)*": 0.99, "Cl*": 0.65}, "change_in_solids": {"IrSi(s)": 6.4, "Ir3Si5(s)": -1.3, "Ir3Si4(s)": -0.14, "Ir4Si5(s)": 0.032}}, {"dose": "SiH3CH3", "gases_given_off_less_taken_up": {"H2(g)": 16, "SiH3CH3(g)": -9.7, "CO(g)": 4.6, "C2H4(g)": 2.0, "CH4(g)": 0.87, "HCl(g)": 0.52, "SiCl2(g)": 0.061}, "left_after_its_purge": {"SiCH3*": 5.9, "CH3*": 3.8, "Cl*": 1.3, "Si*": 0.37, "H*": 0.35, "SiClCH3*": 0.15}, "change_in_solids": {"IrSi(s)": -6.3, "Ir3Si5(s)": 2.4, "Ir3Si4(s)": 0.39, "Ir4Si5(s)": 0.15}}]}, "simulated_window_up_to_400_°C": {"rev-vdW-DF2": "none", "r²SCAN+rVV10": "none", "optB88-vdW": "none", "RPBE": "225 to 300 °C", "agreement": "The functionals disagree on whether there is one.", "rev-vdW-DF2, if every adsorbate crowds every other": "350 to 375 °C", "rev-vdW-DF2, if a metal atom can join or leave the film with one halogen, as at a kink": "none", "what the precursor's own deposition leaves of each window if its carbon can also become graphite with no barrier": {"RPBE": "225 to 300 °C"}, "self-limited growth, without the window's other conditions": {"rev-vdW-DF2": "150 to 250 and 325 °C", "r²SCAN+rVV10": "200 to 300 °C", "optB88-vdW": "125 to 250 °C", "RPBE": "150 to 300 °C"}}}